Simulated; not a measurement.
{"formula": "Er2O2S", "space_group": "P-3m1", "property": "infrared spectrum", "method": {"name": "r²SCAN, from the harmonic vibrations at Γ and the Born charges", "program": "our DFT code", "known_error": "In our tests of r²SCAN on 200 measured infrared and Raman lines of 41 crystals, half of the frequencies were within 1.6% and nine in ten within 7%, soft ones worst, but no intensity was compared with a measurement; none of those tests used our PAW files with 4f in the core."}, "notes": ["By symmetry, the optical modes are 2A1g + 2Eg, seen in Raman spectra alone; and 2A2u + 2Eu, seen in infrared spectra alone.", "Only a few kinds of bond are examined in naming a mode's motion, so it may also stretch others.", "The lines are at their harmonic, transverse frequencies. Stability away from Γ wasn't calculated. Intensities are areas, averaged over directions and for a mole of the formula as it's written. A relative one has the largest as 100, and is null where symmetry forbids the line. Brackets give the direction of the field that is absorbed. Only the main shares of the kinetic energy are given.", "The remaining notes are on the crystal's structure and ground state.", "Er is calculated as trivalent, with its 4f electrons held in the core, so their moment and levels are left out. Its PAW file is pslibrary's, regenerated with an added f projector that was set by agreement with VASP.", "The gap in r²SCAN is usually too narrow, but the 4f levels that are left out, above all Pr's and Tb's, can really lie inside a wide gap, and make the real one narrower still."], "structure": {"cell": {"a": 3.739, "c": 6.522}, "sites": [["Er", "2d", "1/3", "2/3", 0.2836], ["O", "2d", "1/3", "2/3", 0.6289], ["S", "1a", 0, 0, 0]], "relaxed_in": "r²SCAN", "starting_structure": "a calculated one from the Materials Project"}, "values": {"infrared_active_lines": 4, "strongest_line_cm-1": 387, "its_intensity_km_per_mol": 1691, "total_intensity_km_per_mol": 3480, "highest_polar_longitudinal_frequency_cm-1": 567, "lines": [{"frequency_cm-1": 107, "symmetry": "Eg", "relative_intensity": null, "raman_active": true, "kinetic_energy": "Er 98%"}, {"frequency_cm-1": 193, "symmetry": "A1g", "relative_intensity": null, "raman_active": true, "kinetic_energy": "Er 99%"}, {"frequency_cm-1": 206, "symmetry": "Eu (⊥ c)", "relative_intensity": 33, "raman_active": false, "kinetic_energy": "S 90%"}, {"frequency_cm-1": 250, "symmetry": "A2u (∥ c)", "relative_intensity": 41, "raman_active": false, "kinetic_energy": "S 74%"}, {"frequency_cm-1": 387, "symmetry": "Eu (⊥ c)", "relative_intensity": 100, "raman_active": false, "kinetic_energy": "O 92%", "motion": "stretches Er–O"}, {"frequency_cm-1": 454, "symmetry": "A2u (∥ c)", "relative_intensity": 32, "raman_active": false, "kinetic_energy": "O 80%, S 18%", "motion": "stretches Er–O"}, {"frequency_cm-1": 459, "symmetry": "Eg", "relative_intensity": null, "raman_active": true, "kinetic_energy": "O 98%", "motion": "stretches Er–O"}, {"frequency_cm-1": 488, "symmetry": "A1g", "relative_intensity": null, "raman_active": true, "kinetic_energy": "O 99%", "motion": "stretches Er–O"}]}, "ground_state": {"method": "r²SCAN", "program": "our DFT code", "energy_above_hull_meV_per_atom": 0, "magnetic_order_without_4f_moments": "none"}, "notes_on_the_results": {"notes": ["The Born charges, as means over directions and each element's atoms, are 3.74 for Er, −2.64 for O and −2.21 for S."]}, "run_times": {"this_property": ["Our DFT code, r²SCAN DFPT Γ-point phonons, permittivity and Born charges with their ground state (5 atoms, 144 k-points, 144-point k-mesh for the field's response in a reduced basis, 400-point k-mesh for the sum of the electric susceptibility): 83 s on 4 vCPUs (AMD EPYC)."]}}